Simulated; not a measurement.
{"formula": "Mn2Fe(CN)6", "space_group": "P-31m", "property": "orbital make-up of the electronic states", "method": {"name": "r²SCAN, with Löwdin's projections of the states", "program": "our DFT code", "known_error": "In our tests on 61 crystals, our DFT code and VASP agreed within 0.05 eV on a centre and 1 point on a share nine times in ten, but another choice of orbitals often changes a share by 10 to 60% of itself, and typically moves a centre by 0.1 eV, or by 0.3 for an early metal's d and 0.7 for a metal's p."}, "notes": ["Our DFT code projects the states on free atoms' orbitals, made orthogonal by Löwdin's method, and our own script averages over energy, so counts and shares are approximate.", "A shell's centre is the mean energy of the middle 80% of its filled states, over all its element's atoms, and its marks are the means around their 10% and 90% points. Its count includes its share of the bonds, so a formally empty shell has one too.", "What a shell has below the lowest energy that is counted, as in the 2s bands of N, O and F, is left out, so its count can be short.", "Energies are from the valence-band top, and states are counted down to −12 eV. A shell may have gaps between its marks, so its centre is a mean and needn't be a level. Weight in a distant band can pull a mark far out, and the centre too.", "The shares of the highest filled and the lowest empty state are means over any states that are degenerate with them. Those within 0.3 eV can differ, since a flatter band nearby can outweigh that state.", "The rest of the states lies in shells that aren't named, such as most elements' outer s, or in no orbital, as between the atoms. Most metals' empty p shells aren't projected on, so their neighbours' counts and shares take in part of that weight.", "The remaining notes are on the crystal's structure and ground state.", "r²SCAN can choose the wrong magnetic order, or give one to a crystal that really has none."], "caution": "The crystal's structure or ground state is in some doubt; see the notes after the results.", "values": {"filled_shells": {"Mn 3d": {"electrons_per_atom": 5.2, "centre_eV": -2.0, "lower_mark_eV": -4.9, "upper_mark_eV": -0.3}, "Fe 3d": {"electrons_per_atom": 6.8, "centre_eV": -2.19, "lower_mark_eV": -5.7, "upper_mark_eV": -0.4}, "C 2p": {"electrons_per_atom": 2.4, "centre_eV": -4.48, "lower_mark_eV": -7.2, "upper_mark_eV": -2.5}, "N 2p": {"electrons_per_atom": 3.9, "centre_eV": -4.39, "lower_mark_eV": -7.3, "upper_mark_eV": -1.9}}, "shares_within_0.3_eV_of_the_valence_band_top_percent": {"Mn 3d": 41, "Fe 3d": 29, "N 2p": 18, "C 2p": 7, "the rest": 6}, "shares_within_0.3_eV_of_the_conduction_band_bottom_percent": {"Mn 3d": 65, "C 2p": 19, "N 2p": 5, "Fe 3d": 4, "the rest": 7}, "shares_of_the_highest_filled_state_percent": {"Fe 3d": 38, "Mn 3d": 36, "N 2p": 18, "C 2p": 4, "the rest": 4}, "shares_of_the_lowest_empty_state_percent": {"Mn 3d": 52, "C 2p": 30, "N 2p": 7, "the rest": 12}}, "structure": {"cell": {"a": 5.982, "c": 6.433}, "sites": [["Mn", "2c", "1/3", "2/3", 0], ["Fe", "1b", 0, 0, 0.5], ["C", "6k", 0.2445, 0, 0.3215], ["N", "6k", 0.3826, 0, 0.1916]], "relaxed_in": "r²SCAN", "starting_structure": "a calculated one from the Open Quantum Materials Database"}, "ground_state": {"method": "r²SCAN", "program": "our DFT code", "energy_above_hull_meV_per_atom": 191, "magnetic_order": "antiferromagnetic"}, "notes_on_the_results": {"notes": ["The remaining notes are on the crystal's structure and ground state.", "Without a U, the gap in r²SCAN of a compound with moments on an open d shell can be several times too narrow."]}, "run_times": {"this_property": ["Our DFT code, r²SCAN single point with density of states (30 atoms, 75 k-points, 605-point k-mesh for the density of states, spin-polarised): 36 s on 16 vCPUs (AMD EPYC)."]}}